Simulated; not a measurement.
{"series": "A film of a polar (Pca2₁) fluorite-type crystal (001), 8 cation planes thick, at the polar bulk's lattice, between Mo(110) electrodes, with 1/2 O added for each outermost cation at the top face", "what_changes": "the film", "about": "These values are gathered from the members' own records, and the series may have further members that aren't given here. A pair of members is compared in the methods that have both. The methods disagree on it if two put it in opposite orders, each by more than any stated margin, and it's otherwise too close to tell if one is within that margin. Signs are counted likewise. A percentage is null where the mean size is within the margin. Agreement between methods doesn't show that they're right.", "quantities": [{"quantity": "the electron barrier at the top electrode, with the polarisation pointing towards it, with HSE06's band edges, in eV", "methods_and_checks": ["Each is a shorted, periodic stack at 0 K, relaxed in r²SCAN+rVV10 in VASP from one domain, with interfaces that the learned potential PET-MAD proposed. The other methods are single points on that structure. The electrodes are strained onto the film, by amounts and in cells that can differ between members. An alloy is one ordered arrangement. A stack with an electrode of pure Fe, Co or Ni has collinear spin, and any other has no spin, even if it's magnetic. A barrier is the distance from the Fermi level to the film's band edge, extrapolated to its outermost cations along the straight line of the electrostatic potential at its middle's atoms, whose slope is the field. In a polar (001) fluorite that line is fitted with a tail from each face, which falls to 31% a plane, so its field is the one that the middle would have without the faces' distortions. The values with HSE06's edges are r²SCAN+rVV10's, moved by HSE06's shift of the edge in the film's bulk, so for one bulk their changes are r²SCAN+rVV10's own. These ideal interfaces miss our marks against measured ones, which are rough, oxidised and full of defects. Our 52 barriers with HSE06's edges are a mean of 0.6 eV (28%) off, counting three that we couldn't calculate as wholly wrong, and their changes between electrodes 0.47 eV (94%), with 71% of signs right. In GaN the Fermi level always came out too near the valence band, by up to 1.2 eV. In our own tests, HSE06 in the whole stack differed from its edges alone by a mean of 0.15 eV, and by up to 0.7 (25%). An electrode twice as thick moved two stacks' barriers by up to 0.07 eV (3%), and Quantum ESPRESSO matched VASP's PBEsol barriers to a mean of 0.01 eV (under 1%). Faces of nearly the same energy can have very different barriers, and the search can miss a lower one. Between HfO₂, Hf₀.₅Zr₀.₅O₂ and ZrO₂ on one electrode, beyond the usual shift between those films, 30% of the barriers differed by over 0.25 eV (14% of their mean), and the worst by 2.5 eV, which can reverse the change on switching. So such a difference may come from the face that was found, and not from the film or electrode."], "members": [{"member": "HfO₂", "note": "Its cell has 79 Å², with an electrode strained by up to 2%.", "HSE06's edges on r²SCAN+rVV10's line-up": 2.08}, {"member": "Hf₀.₅Zr₀.₅O₂", "note": "Its cell has 79 Å², with an electrode strained by up to 3%. The film is reconstructed at the face that the polarisation points towards, which can move a barrier by several tenths of an eV.", "HSE06's edges on r²SCAN+rVV10's line-up": 1.97}, {"member": "ZrO₂", "note": "Its cell has 80 Å², with an electrode strained by up to 3%. The film is reconstructed at the face that the polarisation points towards, which can move a barrier by several tenths of an eV. It has doubts on the k-mesh.", "HSE06's edges on r²SCAN+rVV10's line-up": 1.78}]}, {"quantity": "the electron barrier at the top electrode, with the polarisation pointing towards it, in eV", "methods_and_checks": ["Each is a shorted, periodic stack at 0 K, relaxed in r²SCAN+rVV10 in VASP from one domain, with interfaces that the learned potential PET-MAD proposed. The other methods are single points on that structure. The electrodes are strained onto the film, by amounts and in cells that can differ between members. An alloy is one ordered arrangement. A stack with an electrode of pure Fe, Co or Ni has collinear spin, and any other has no spin, even if it's magnetic. A barrier is the distance from the Fermi level to the film's band edge, extrapolated to its outermost cations along the straight line of the electrostatic potential at its middle's atoms, whose slope is the field. In a polar (001) fluorite that line is fitted with a tail from each face, which falls to 31% a plane, so its field is the one that the middle would have without the faces' distortions. These ideal interfaces miss our marks against measured ones, which are rough, oxidised and full of defects. Our 52 barriers with HSE06's edges are a mean of 0.6 eV (28%) off, counting three that we couldn't calculate as wholly wrong, and their changes between electrodes 0.47 eV (94%), with 71% of signs right. In GaN the Fermi level always came out too near the valence band, by up to 1.2 eV. In our own tests, HSE06 in the whole stack differed from its edges alone by a mean of 0.15 eV, and by up to 0.7 (25%). An electrode twice as thick moved two stacks' barriers by up to 0.07 eV (3%), and Quantum ESPRESSO matched VASP's PBEsol barriers to a mean of 0.01 eV (under 1%). Faces of nearly the same energy can have very different barriers, and the search can miss a lower one. Between HfO₂, Hf₀.₅Zr₀.₅O₂ and ZrO₂ on one electrode, beyond the usual shift between those films, 30% of the barriers differed by over 0.25 eV (14% of their mean), and the worst by 2.5 eV, which can reverse the change on switching. So such a difference may come from the face that was found, and not from the film or electrode."], "members": [{"member": "HfO₂", "note": "Its cell has 79 Å², with an electrode strained by up to 2%.", "r²SCAN+rVV10": 1.66, "PBEsol": 1.43, "LDA": 1.36, "RPBE": 1.55, "TASK": 2.08}, {"member": "Hf₀.₅Zr₀.₅O₂", "note": "Its cell has 79 Å², with an electrode strained by up to 3%. The film is reconstructed at the face that the polarisation points towards, which can move a barrier by several tenths of an eV.", "r²SCAN+rVV10": 1.55, "PBEsol": 1.31, "LDA": 1.27, "RPBE": 1.38, "TASK": 1.86}, {"member": "ZrO₂", "note": "Its cell has 80 Å², with an electrode strained by up to 3%. The film is reconstructed at the face that the polarisation points towards, which can move a barrier by several tenths of an eV. It has doubts on the k-mesh.", "r²SCAN+rVV10": 1.37, "PBEsol": 1.16, "LDA": 1.11, "RPBE": 1.21, "TASK": 1.66}], "agreement": {"margin": 0.05, "all methods": {"on_each_member's_sign": {"agree": 3, "disagree": 0}, "on_each_pair's_order": {"agree": 3, "disagree": 0}}, "PBEsol against r²SCAN+rVV10": {"on_each_member's_sign": {"agree": 3, "disagree": 0}, "on_each_pair's_order": {"agree": 3, "disagree": 0}, "mean_difference": -0.227, "mean_absolute_difference_as_percent_of_the_mean_size": 14.8, "mean_absolute_difference_in_changes_between_members_as_percent_of_their_mean_size": 10.3}, "LDA against r²SCAN+rVV10": {"on_each_member's_sign": {"agree": 3, "disagree": 0}, "on_each_pair's_order": {"agree": 3, "disagree": 0}, "mean_difference": -0.28, "mean_absolute_difference_as_percent_of_the_mean_size": 18.3, "mean_absolute_difference_in_changes_between_members_as_percent_of_their_mean_size": 13.8}, "RPBE against r²SCAN+rVV10": {"on_each_member's_sign": {"agree": 3, "disagree": 0}, "on_each_pair's_order": {"agree": 3, "disagree": 0}, "mean_difference": -0.147, "mean_absolute_difference_as_percent_of_the_mean_size": 9.6, "mean_absolute_difference_in_changes_between_members_as_percent_of_their_mean_size": 20.7}, "TASK against r²SCAN+rVV10": {"on_each_member's_sign": {"agree": 3, "disagree": 0}, "on_each_pair's_order": {"agree": 3, "disagree": 0}, "mean_difference": 0.34, "mean_absolute_difference_as_percent_of_the_mean_size": 22.3, "mean_absolute_difference_in_changes_between_members_as_percent_of_their_mean_size": 44.8}}}, {"quantity": "the electron barrier at the top electrode, with the polarisation pointing away from it, with HSE06's band edges, in eV", "methods_and_checks": ["Each is a shorted, periodic stack at 0 K, relaxed in r²SCAN+rVV10 in VASP from one domain, with interfaces that the learned potential PET-MAD proposed. The other methods are single points on that structure. The electrodes are strained onto the film, by amounts and in cells that can differ between members. An alloy is one ordered arrangement. A stack with an electrode of pure Fe, Co or Ni has collinear spin, and any other has no spin, even if it's magnetic. A barrier is the distance from the Fermi level to the film's band edge, extrapolated to its outermost cations along the straight line of the electrostatic potential at its middle's atoms, whose slope is the field. In a polar (001) fluorite that line is fitted with a tail from each face, which falls to 31% a plane, so its field is the one that the middle would have without the faces' distortions. The values with HSE06's edges are r²SCAN+rVV10's, moved by HSE06's shift of the edge in the film's bulk, so for one bulk their changes are r²SCAN+rVV10's own. These ideal interfaces miss our marks against measured ones, which are rough, oxidised and full of defects. Our 52 barriers with HSE06's edges are a mean of 0.6 eV (28%) off, counting three that we couldn't calculate as wholly wrong, and their changes between electrodes 0.47 eV (94%), with 71% of signs right. In GaN the Fermi level always came out too near the valence band, by up to 1.2 eV. In our own tests, HSE06 in the whole stack differed from its edges alone by a mean of 0.15 eV, and by up to 0.7 (25%). An electrode twice as thick moved two stacks' barriers by up to 0.07 eV (3%), and Quantum ESPRESSO matched VASP's PBEsol barriers to a mean of 0.01 eV (under 1%). Faces of nearly the same energy can have very different barriers, and the search can miss a lower one. Between HfO₂, Hf₀.₅Zr₀.₅O₂ and ZrO₂ on one electrode, beyond the usual shift between those films, 30% of the barriers differed by over 0.25 eV (14% of their mean), and the worst by 2.5 eV, which can reverse the change on switching. So such a difference may come from the face that was found, and not from the film or electrode."], "members": [{"member": "HfO₂", "note": "Its cell has 79 Å², with an electrode strained by up to 2%.", "HSE06's edges on r²SCAN+rVV10's line-up": 2.19}, {"member": "Hf₀.₅Zr₀.₅O₂", "note": "Its cell has 79 Å², with an electrode strained by up to 3%. The film is reconstructed at the face that the polarisation points towards, which can move a barrier by several tenths of an eV.", "HSE06's edges on r²SCAN+rVV10's line-up": 1.78}, {"member": "ZrO₂", "note": "Its cell has 80 Å², with an electrode strained by up to 3%. The film is reconstructed at the face that the polarisation points towards, which can move a barrier by several tenths of an eV. It has doubts on the k-mesh.", "HSE06's edges on r²SCAN+rVV10's line-up": 1.68}]}, {"quantity": "the electron barrier at the top electrode, with the polarisation pointing away from it, in eV", "methods_and_checks": ["Each is a shorted, periodic stack at 0 K, relaxed in r²SCAN+rVV10 in VASP from one domain, with interfaces that the learned potential PET-MAD proposed. The other methods are single points on that structure. The electrodes are strained onto the film, by amounts and in cells that can differ between members. An alloy is one ordered arrangement. A stack with an electrode of pure Fe, Co or Ni has collinear spin, and any other has no spin, even if it's magnetic. A barrier is the distance from the Fermi level to the film's band edge, extrapolated to its outermost cations along the straight line of the electrostatic potential at its middle's atoms, whose slope is the field. In a polar (001) fluorite that line is fitted with a tail from each face, which falls to 31% a plane, so its field is the one that the middle would have without the faces' distortions. These ideal interfaces miss our marks against measured ones, which are rough, oxidised and full of defects. Our 52 barriers with HSE06's edges are a mean of 0.6 eV (28%) off, counting three that we couldn't calculate as wholly wrong, and their changes between electrodes 0.47 eV (94%), with 71% of signs right. In GaN the Fermi level always came out too near the valence band, by up to 1.2 eV. In our own tests, HSE06 in the whole stack differed from its edges alone by a mean of 0.15 eV, and by up to 0.7 (25%). An electrode twice as thick moved two stacks' barriers by up to 0.07 eV (3%), and Quantum ESPRESSO matched VASP's PBEsol barriers to a mean of 0.01 eV (under 1%). Faces of nearly the same energy can have very different barriers, and the search can miss a lower one. Between HfO₂, Hf₀.₅Zr₀.₅O₂ and ZrO₂ on one electrode, beyond the usual shift between those films, 30% of the barriers differed by over 0.25 eV (14% of their mean), and the worst by 2.5 eV, which can reverse the change on switching. So such a difference may come from the face that was found, and not from the film or electrode."], "members": [{"member": "HfO₂", "note": "Its cell has 79 Å², with an electrode strained by up to 2%.", "r²SCAN+rVV10": 1.77, "PBEsol": 1.5, "LDA": 1.41, "RPBE": 1.63, "TASK": 2.24}, {"member": "Hf₀.₅Zr₀.₅O₂", "note": "Its cell has 79 Å², with an electrode strained by up to 3%. The film is reconstructed at the face that the polarisation points towards, which can move a barrier by several tenths of an eV.", "r²SCAN+rVV10": 1.35, "PBEsol": 1.12, "LDA": 1.07, "RPBE": 1.18, "TASK": 1.67}, {"member": "ZrO₂", "note": "Its cell has 80 Å², with an electrode strained by up to 3%. The film is reconstructed at the face that the polarisation points towards, which can move a barrier by several tenths of an eV. It has doubts on the k-mesh.", "r²SCAN+rVV10": 1.27, "PBEsol": 1.04, "LDA": 1.0, "RPBE": 1.09, "TASK": 1.55}], "agreement": {"margin": 0.05, "all methods": {"on_each_member's_sign": {"agree": 3, "disagree": 0}, "on_each_pair's_order": {"agree": 3, "disagree": 0}}, "PBEsol against r²SCAN+rVV10": {"on_each_member's_sign": {"agree": 3, "disagree": 0}, "on_each_pair's_order": {"agree": 3, "disagree": 0}, "mean_difference": -0.243, "mean_absolute_difference_as_percent_of_the_mean_size": 16.6, "mean_absolute_difference_in_changes_between_members_as_percent_of_their_mean_size": 8.0}, "LDA against r²SCAN+rVV10": {"on_each_member's_sign": {"agree": 3, "disagree": 0}, "on_each_pair's_order": {"agree": 3, "disagree": 0}, "mean_difference": -0.303, "mean_absolute_difference_as_percent_of_the_mean_size": 20.7, "mean_absolute_difference_in_changes_between_members_as_percent_of_their_mean_size": 18.0}, "RPBE against r²SCAN+rVV10": {"on_each_member's_sign": {"agree": 3, "disagree": 0}, "on_each_pair's_order": {"agree": 3, "disagree": 0}, "mean_difference": -0.163, "mean_absolute_difference_as_percent_of_the_mean_size": 11.2, "mean_absolute_difference_in_changes_between_members_as_percent_of_their_mean_size": 8.0}, "TASK against r²SCAN+rVV10": {"on_each_member's_sign": {"agree": 3, "disagree": 0}, "on_each_pair's_order": {"agree": 3, "disagree": 0}, "mean_difference": 0.357, "mean_absolute_difference_as_percent_of_the_mean_size": 24.4, "mean_absolute_difference_in_changes_between_members_as_percent_of_their_mean_size": 38.0}}}, {"quantity": "the upward polarisation in the film's middle, as a share of the bulk's at the same strain, after relaxing from the upward state", "methods_and_checks": ["Each is a shorted, periodic stack at 0 K, relaxed in r²SCAN+rVV10 in VASP from one domain, with interfaces that the learned potential PET-MAD proposed. The other methods are single points on that structure. The electrodes are strained onto the film, by amounts and in cells that can differ between members. An alloy is one ordered arrangement. A stack with an electrode of pure Fe, Co or Ni has collinear spin, and any other has no spin, even if it's magnetic. The barriers' changes on switching also miss our mark. Eight are a mean of 0.7 eV (130%) from measured ones, which is worse than guessing no change. SrRuO₃'s screening length on BaTiO₃ is 2.1 and 3.4 times two measured ones. An electrode twice as thick moved two stacks' changes by 0.05 eV (14 and 10%). Faces of nearly the same energy can have very different barriers, and the search can miss a lower one. Between HfO₂, Hf₀.₅Zr₀.₅O₂ and ZrO₂ on one electrode, beyond the usual shift between those films, 30% of the barriers differed by over 0.25 eV (14% of their mean), and the worst by 2.5 eV, which can reverse the change on switching. So such a difference may come from the face that was found, and not from the film or electrode."], "members": [{"member": "HfO₂", "note": "Its cell has 79 Å², with an electrode strained by up to 2%.", "r²SCAN+rVV10": 0.96}, {"member": "Hf₀.₅Zr₀.₅O₂", "note": "Its cell has 79 Å², with an electrode strained by up to 3%. The film is reconstructed at the face that the polarisation points towards, which can move a barrier by several tenths of an eV.", "r²SCAN+rVV10": 0.99}, {"member": "ZrO₂", "note": "Its cell has 80 Å², with an electrode strained by up to 3%. The film is reconstructed at the face that the polarisation points towards, which can move a barrier by several tenths of an eV. It has doubts on the k-mesh.", "r²SCAN+rVV10": 0.98}]}, {"quantity": "the downward polarisation in the film's middle, as a share of the bulk's at the same strain, after relaxing from the downward state", "methods_and_checks": ["Each is a shorted, periodic stack at 0 K, relaxed in r²SCAN+rVV10 in VASP from one domain, with interfaces that the learned potential PET-MAD proposed. The other methods are single points on that structure. The electrodes are strained onto the film, by amounts and in cells that can differ between members. An alloy is one ordered arrangement. A stack with an electrode of pure Fe, Co or Ni has collinear spin, and any other has no spin, even if it's magnetic. The barriers' changes on switching also miss our mark. Eight are a mean of 0.7 eV (130%) from measured ones, which is worse than guessing no change. SrRuO₃'s screening length on BaTiO₃ is 2.1 and 3.4 times two measured ones. An electrode twice as thick moved two stacks' changes by 0.05 eV (14 and 10%). Faces of nearly the same energy can have very different barriers, and the search can miss a lower one. Between HfO₂, Hf₀.₅Zr₀.₅O₂ and ZrO₂ on one electrode, beyond the usual shift between those films, 30% of the barriers differed by over 0.25 eV (14% of their mean), and the worst by 2.5 eV, which can reverse the change on switching. So such a difference may come from the face that was found, and not from the film or electrode."], "members": [{"member": "HfO₂", "note": "Its cell has 79 Å², with an electrode strained by up to 2%.", "r²SCAN+rVV10": 1.09}, {"member": "Hf₀.₅Zr₀.₅O₂", "note": "Its cell has 79 Å², with an electrode strained by up to 3%. The film is reconstructed at the face that the polarisation points towards, which can move a barrier by several tenths of an eV.", "r²SCAN+rVV10": 1.01}, {"member": "ZrO₂", "note": "Its cell has 80 Å², with an electrode strained by up to 3%. The film is reconstructed at the face that the polarisation points towards, which can move a barrier by several tenths of an eV. It has doubts on the k-mesh.", "r²SCAN+rVV10": 1.02}]}, {"quantity": "the top electrode's electron barrier with the polarisation pointing away from it, less that with it pointing towards it, in eV", "methods_and_checks": ["Each is a shorted, periodic stack at 0 K, relaxed in r²SCAN+rVV10 in VASP from one domain, with interfaces that the learned potential PET-MAD proposed. The other methods are single points on that structure. The electrodes are strained onto the film, by amounts and in cells that can differ between members. An alloy is one ordered arrangement. A stack with an electrode of pure Fe, Co or Ni has collinear spin, and any other has no spin, even if it's magnetic. A barrier is the distance from the Fermi level to the film's band edge, extrapolated to its outermost cations along the straight line of the electrostatic potential at its middle's atoms, whose slope is the field. In a polar (001) fluorite that line is fitted with a tail from each face, which falls to 31% a plane, so its field is the one that the middle would have without the faces' distortions. A cubic electrode on a perovskite starts from one registry in both polarities, and otherwise each polarity has its own lowest interfaces. A change in their bonding can outweigh the imperfect screening, and reverse the sign. The barriers' changes on switching also miss our mark. Eight are a mean of 0.7 eV (130%) from measured ones, which is worse than guessing no change. SrRuO₃'s screening length on BaTiO₃ is 2.1 and 3.4 times two measured ones. An electrode twice as thick moved two stacks' changes by 0.05 eV (14 and 10%). Faces of nearly the same energy can have very different barriers, and the search can miss a lower one. Between HfO₂, Hf₀.₅Zr₀.₅O₂ and ZrO₂ on one electrode, beyond the usual shift between those films, 30% of the barriers differed by over 0.25 eV (14% of their mean), and the worst by 2.5 eV, which can reverse the change on switching. So such a difference may come from the face that was found, and not from the film or electrode."], "members": [{"member": "HfO₂", "note": "Its cell has 79 Å², with an electrode strained by up to 2%.", "r²SCAN+rVV10": 0.11, "PBEsol": 0.07, "LDA": 0.05, "RPBE": 0.08, "TASK": 0.16}, {"member": "Hf₀.₅Zr₀.₅O₂", "note": "Its cell has 79 Å², with an electrode strained by up to 3%. The film is reconstructed at the face that the polarisation points towards, which can move a barrier by several tenths of an eV.", "r²SCAN+rVV10": -0.19, "PBEsol": -0.19, "LDA": -0.19, "RPBE": -0.19, "TASK": -0.19}, {"member": "ZrO₂", "note": "Its cell has 80 Å², with an electrode strained by up to 3%. The film is reconstructed at the face that the polarisation points towards, which can move a barrier by several tenths of an eV. It has doubts on the k-mesh.", "r²SCAN+rVV10": -0.1, "PBEsol": -0.11, "LDA": -0.11, "RPBE": -0.12, "TASK": -0.11}], "agreement": {"margin": 0.05, "all methods": {"on_each_member's_sign": {"agree": 2, "disagree": 0, "too_close_to_tell": 1}, "on_each_pair's_order": {"agree": 3, "disagree": 0}}, "PBEsol against r²SCAN+rVV10": {"on_each_member's_sign": {"agree": 3, "disagree": 0}, "on_each_pair's_order": {"agree": 3, "disagree": 0}, "mean_difference": -0.0167, "mean_absolute_difference_as_percent_of_the_mean_size": 12.5, "mean_absolute_difference_in_changes_between_members_as_percent_of_their_mean_size": 13.3}, "LDA against r²SCAN+rVV10": {"on_each_member's_sign": {"agree": 2, "disagree": 0, "too_close_to_tell": 1}, "on_each_pair's_order": {"agree": 3, "disagree": 0}, "mean_difference": -0.0233, "mean_absolute_difference_as_percent_of_the_mean_size": 17.5, "mean_absolute_difference_in_changes_between_members_as_percent_of_their_mean_size": 20.0}, "RPBE against r²SCAN+rVV10": {"on_each_member's_sign": {"agree": 3, "disagree": 0}, "on_each_pair's_order": {"agree": 3, "disagree": 0}, "mean_difference": -0.0167, "mean_absolute_difference_as_percent_of_the_mean_size": 12.5, "mean_absolute_difference_in_changes_between_members_as_percent_of_their_mean_size": 10.0}, "TASK against r²SCAN+rVV10": {"on_each_member's_sign": {"agree": 3, "disagree": 0}, "on_each_pair's_order": {"agree": 3, "disagree": 0}, "mean_difference": 0.0133, "mean_absolute_difference_as_percent_of_the_mean_size": 15.0, "mean_absolute_difference_in_changes_between_members_as_percent_of_their_mean_size": 20.0}}}, {"quantity": "the top electrode's effective screening length, in Å", "methods_and_checks": ["Each is a shorted, periodic stack at 0 K, relaxed in r²SCAN+rVV10 in VASP from one domain, with interfaces that the learned potential PET-MAD proposed. The other methods are single points on that structure. The electrodes are strained onto the film, by amounts and in cells that can differ between members. An alloy is one ordered arrangement. A stack with an electrode of pure Fe, Co or Ni has collinear spin, and any other has no spin, even if it's magnetic. A barrier is the distance from the Fermi level to the film's band edge, extrapolated to its outermost cations along the straight line of the electrostatic potential at its middle's atoms, whose slope is the field. In a polar (001) fluorite that line is fitted with a tail from each face, which falls to 31% a plane, so its field is the one that the middle would have without the faces' distortions. The effective screening length is ε₀ times the barrier's change on switching, over the displacement field's. A cubic electrode on a perovskite starts from one registry in both polarities, and otherwise each polarity has its own lowest interfaces. A change in their bonding can outweigh the imperfect screening, and reverse the sign. The barriers' changes on switching also miss our mark. Eight are a mean of 0.7 eV (130%) from measured ones, which is worse than guessing no change. SrRuO₃'s screening length on BaTiO₃ is 2.1 and 3.4 times two measured ones. An electrode twice as thick moved two stacks' changes by 0.05 eV (14 and 10%). Faces of nearly the same energy can have very different barriers, and the search can miss a lower one. Between HfO₂, Hf₀.₅Zr₀.₅O₂ and ZrO₂ on one electrode, beyond the usual shift between those films, 30% of the barriers differed by over 0.25 eV (14% of their mean), and the worst by 2.5 eV, which can reverse the change on switching. So such a difference may come from the face that was found, and not from the film or electrode."], "members": [{"member": "HfO₂", "note": "Its cell has 79 Å², with an electrode strained by up to 2%.", "r²SCAN+rVV10": 0.008}, {"member": "Hf₀.₅Zr₀.₅O₂", "note": "Its cell has 79 Å², with an electrode strained by up to 3%. The film is reconstructed at the face that the polarisation points towards, which can move a barrier by several tenths of an eV.", "r²SCAN+rVV10": -0.016}, {"member": "ZrO₂", "note": "Its cell has 80 Å², with an electrode strained by up to 3%. The film is reconstructed at the face that the polarisation points towards, which can move a barrier by several tenths of an eV. It has doubts on the k-mesh.", "r²SCAN+rVV10": -0.008}]}, {"quantity": "the built-in voltage, as the top's electron barrier less the bottom's at no displacement field, in V", "methods_and_checks": ["Each is a shorted, periodic stack at 0 K, relaxed in r²SCAN+rVV10 in VASP from one domain, with interfaces that the learned potential PET-MAD proposed. The other methods are single points on that structure. The electrodes are strained onto the film, by amounts and in cells that can differ between members. An alloy is one ordered arrangement. A stack with an electrode of pure Fe, Co or Ni has collinear spin, and any other has no spin, even if it's magnetic. A barrier is the distance from the Fermi level to the film's band edge, extrapolated to its outermost cations along the straight line of the electrostatic potential at its middle's atoms, whose slope is the field. In a polar (001) fluorite that line is fitted with a tail from each face, which falls to 31% a plane, so its field is the one that the middle would have without the faces' distortions. The four built-in voltages that we checked against measurements were a mean of 1.3 V (about 190%) off, and two had the wrong sign. Faces of nearly the same energy can have very different barriers, and the search can miss a lower one. Between HfO₂, Hf₀.₅Zr₀.₅O₂ and ZrO₂ on one electrode, beyond the usual shift between those films, 30% of the barriers differed by over 0.25 eV (14% of their mean), and the worst by 2.5 eV, which can reverse the change on switching. So such a difference may come from the face that was found, and not from the film or electrode."], "members": [{"member": "HfO₂", "note": "Its cell has 79 Å², with an electrode strained by up to 2%.", "r²SCAN+rVV10": -0.38, "PBEsol": -0.35, "LDA": -0.34, "RPBE": -0.35, "TASK": -0.41}, {"member": "Hf₀.₅Zr₀.₅O₂", "note": "Its cell has 79 Å², with an electrode strained by up to 3%. The film is reconstructed at the face that the polarisation points towards, which can move a barrier by several tenths of an eV.", "r²SCAN+rVV10": -0.07, "PBEsol": -0.06, "LDA": -0.06, "RPBE": -0.06, "TASK": -0.07}, {"member": "ZrO₂", "note": "Its cell has 80 Å², with an electrode strained by up to 3%. The film is reconstructed at the face that the polarisation points towards, which can move a barrier by several tenths of an eV. It has doubts on the k-mesh.", "r²SCAN+rVV10": -0.11, "PBEsol": -0.1, "LDA": -0.1, "RPBE": -0.11, "TASK": -0.11}], "agreement": {"margin": 0.05, "all methods": {"on_each_member's_sign": {"agree": 3, "disagree": 0}, "on_each_pair's_order": {"agree": 2, "disagree": 0, "too_close_to_tell": 1}}, "PBEsol against r²SCAN+rVV10": {"on_each_member's_sign": {"agree": 3, "disagree": 0}, "on_each_pair's_order": {"agree": 2, "disagree": 0, "too_close_to_tell": 1}, "mean_difference": 0.0167, "mean_absolute_difference_as_percent_of_the_mean_size": 8.9, "mean_absolute_difference_in_changes_between_members_as_percent_of_their_mean_size": 6.5}, "LDA against r²SCAN+rVV10": {"on_each_member's_sign": {"agree": 3, "disagree": 0}, "on_each_pair's_order": {"agree": 2, "disagree": 0, "too_close_to_tell": 1}, "mean_difference": 0.02, "mean_absolute_difference_as_percent_of_the_mean_size": 10.7, "mean_absolute_difference_in_changes_between_members_as_percent_of_their_mean_size": 9.7}, "RPBE against r²SCAN+rVV10": {"on_each_member's_sign": {"agree": 3, "disagree": 0}, "on_each_pair's_order": {"agree": 2, "disagree": 0, "too_close_to_tell": 1}, "mean_difference": 0.0133, "mean_absolute_difference_as_percent_of_the_mean_size": 7.1, "mean_absolute_difference_in_changes_between_members_as_percent_of_their_mean_size": 9.7}, "TASK against r²SCAN+rVV10": {"on_each_member's_sign": {"agree": 3, "disagree": 0}, "on_each_pair's_order": {"agree": 2, "disagree": 0, "too_close_to_tell": 1}, "mean_difference": -0.01, "mean_absolute_difference_as_percent_of_the_mean_size": 5.4, "mean_absolute_difference_in_changes_between_members_as_percent_of_their_mean_size": 9.7}}}, {"quantity": "the energy polarised upwards less downwards, in J/m²", "methods_and_checks": ["Each is a shorted, periodic stack at 0 K, relaxed in r²SCAN+rVV10 in VASP from one domain, with interfaces that the learned potential PET-MAD proposed. The other methods are single points on that structure. The electrodes are strained onto the film, by amounts and in cells that can differ between members. An alloy is one ordered arrangement. A stack with an electrode of pure Fe, Co or Ni has collinear spin, and any other has no spin, even if it's magnetic. These energies have no measured values to be checked against. Faces of nearly the same energy can have very different barriers, and the search can miss a lower one. Between HfO₂, Hf₀.₅Zr₀.₅O₂ and ZrO₂ on one electrode, beyond the usual shift between those films, 30% of the barriers differed by over 0.25 eV (14% of their mean), and the worst by 2.5 eV, which can reverse the change on switching. So such a difference may come from the face that was found, and not from the film or electrode."], "members": [{"member": "HfO₂", "note": "Its cell has 79 Å², with an electrode strained by up to 2%.", "r²SCAN+rVV10": -0.01, "PBEsol": -0.02, "LDA": -0.02, "RPBE": -0.03}, {"member": "Hf₀.₅Zr₀.₅O₂", "note": "Its cell has 79 Å², with an electrode strained by up to 3%. The film is reconstructed at the face that the polarisation points towards, which can move a barrier by several tenths of an eV.", "r²SCAN+rVV10": -0.16, "PBEsol": -0.15, "LDA": -0.16, "RPBE": -0.12}, {"member": "ZrO₂", "note": "Its cell has 80 Å², with an electrode strained by up to 3%. The film is reconstructed at the face that the polarisation points towards, which can move a barrier by several tenths of an eV. It has doubts on the k-mesh.", "r²SCAN+rVV10": -0.15, "PBEsol": -0.13, "LDA": -0.14, "RPBE": -0.1}], "agreement": {"margin": 0.03, "all methods": {"on_each_member's_sign": {"agree": 2, "disagree": 0, "too_close_to_tell": 1}, "on_each_pair's_order": {"agree": 2, "disagree": 0, "too_close_to_tell": 1}}, "PBEsol against r²SCAN+rVV10": {"on_each_member's_sign": {"agree": 2, "disagree": 0, "too_close_to_tell": 1}, "on_each_pair's_order": {"agree": 2, "disagree": 0, "too_close_to_tell": 1}, "mean_difference": 0.00667, "mean_absolute_difference_as_percent_of_the_mean_size": 12.5, "mean_absolute_difference_in_changes_between_members_as_percent_of_their_mean_size": 20.0}, "LDA against r²SCAN+rVV10": {"on_each_member's_sign": {"agree": 2, "disagree": 0, "too_close_to_tell": 1}, "on_each_pair's_order": {"agree": 2, "disagree": 0, "too_close_to_tell": 1}, "mean_difference": 0.0, "mean_absolute_difference_as_percent_of_the_mean_size": 6.2, "mean_absolute_difference_in_changes_between_members_as_percent_of_their_mean_size": 13.3}, "RPBE against r²SCAN+rVV10": {"on_each_member's_sign": {"agree": 2, "disagree": 0, "too_close_to_tell": 1}, "on_each_pair's_order": {"agree": 2, "disagree": 0, "too_close_to_tell": 1}, "mean_difference": 0.0233, "mean_absolute_difference_as_percent_of_the_mean_size": 34.4, "mean_absolute_difference_in_changes_between_members_as_percent_of_their_mean_size": 46.7}}}, {"quantity": "the energy of the change, with the film polarised upwards, in eV for each atom or OH added, removed or replaced, against the gases' molecules", "methods_and_checks": ["Each is a shorted, periodic stack at 0 K, relaxed in r²SCAN+rVV10 in VASP from one domain, with interfaces that the learned potential PET-MAD proposed. The other methods are single points on that structure. The electrodes are strained onto the film, by amounts and in cells that can differ between members. An alloy is one ordered arrangement. A stack with an electrode of pure Fe, Co or Ni has collinear spin, and any other has no spin, even if it's magnetic. These energies have no measured values to be checked against. Faces of nearly the same energy can have very different barriers, and the search can miss a lower one. Between HfO₂, Hf₀.₅Zr₀.₅O₂ and ZrO₂ on one electrode, beyond the usual shift between those films, 30% of the barriers differed by over 0.25 eV (14% of their mean), and the worst by 2.5 eV, which can reverse the change on switching. So such a difference may come from the face that was found, and not from the film or electrode."], "members": [{"member": "HfO₂", "note": "Its cell has 79 Å², with an electrode strained by up to 2%.", "r²SCAN+rVV10": -4.38, "PBEsol": -4.06, "LDA": -4.53, "RPBE": -3.55}, {"member": "Hf₀.₅Zr₀.₅O₂", "note": "Its cell has 79 Å², with an electrode strained by up to 3%. The film is reconstructed at the face that the polarisation points towards, which can move a barrier by several tenths of an eV.", "r²SCAN+rVV10": -4.55, "PBEsol": -4.21, "LDA": -4.68, "RPBE": -3.68}, {"member": "ZrO₂", "note": "Its cell has 80 Å², with an electrode strained by up to 3%. The film is reconstructed at the face that the polarisation points towards, which can move a barrier by several tenths of an eV. It has doubts on the k-mesh.", "r²SCAN+rVV10": -4.49, "PBEsol": -4.17, "LDA": -4.62, "RPBE": -3.69}], "agreement": {"margin": 0.05, "all methods": {"on_each_member's_sign": {"agree": 3, "disagree": 0}, "on_each_pair's_order": {"agree": 2, "disagree": 0, "too_close_to_tell": 1}}, "PBEsol against r²SCAN+rVV10": {"on_each_member's_sign": {"agree": 3, "disagree": 0}, "on_each_pair's_order": {"agree": 2, "disagree": 0, "too_close_to_tell": 1}, "mean_difference": 0.327, "mean_absolute_difference_as_percent_of_the_mean_size": 7.3, "mean_absolute_difference_in_changes_between_members_as_percent_of_their_mean_size": 11.8}, "LDA against r²SCAN+rVV10": {"on_each_member's_sign": {"agree": 3, "disagree": 0}, "on_each_pair's_order": {"agree": 3, "disagree": 0}, "mean_difference": -0.137, "mean_absolute_difference_as_percent_of_the_mean_size": 3.1, "mean_absolute_difference_in_changes_between_members_as_percent_of_their_mean_size": 11.8}, "RPBE against r²SCAN+rVV10": {"on_each_member's_sign": {"agree": 3, "disagree": 0}, "on_each_pair's_order": {"agree": 2, "disagree": 0, "too_close_to_tell": 1}, "mean_difference": 0.833, "mean_absolute_difference_as_percent_of_the_mean_size": 18.6, "mean_absolute_difference_in_changes_between_members_as_percent_of_their_mean_size": 41.2}}}, {"quantity": "the energy of the change, with the film polarised downwards, in eV for each atom or OH added, removed or replaced, against the gases' molecules", "methods_and_checks": ["Each is a shorted, periodic stack at 0 K, relaxed in r²SCAN+rVV10 in VASP from one domain, with interfaces that the learned potential PET-MAD proposed. The other methods are single points on that structure. The electrodes are strained onto the film, by amounts and in cells that can differ between members. An alloy is one ordered arrangement. A stack with an electrode of pure Fe, Co or Ni has collinear spin, and any other has no spin, even if it's magnetic. These energies have no measured values to be checked against. Faces of nearly the same energy can have very different barriers, and the search can miss a lower one. Between HfO₂, Hf₀.₅Zr₀.₅O₂ and ZrO₂ on one electrode, beyond the usual shift between those films, 30% of the barriers differed by over 0.25 eV (14% of their mean), and the worst by 2.5 eV, which can reverse the change on switching. So such a difference may come from the face that was found, and not from the film or electrode."], "members": [{"member": "HfO₂", "note": "Its cell has 79 Å², with an electrode strained by up to 2%.", "r²SCAN+rVV10": -4.36, "PBEsol": -4.03, "LDA": -4.5, "RPBE": -3.51}, {"member": "Hf₀.₅Zr₀.₅O₂", "note": "Its cell has 79 Å², with an electrode strained by up to 3%. The film is reconstructed at the face that the polarisation points towards, which can move a barrier by several tenths of an eV.", "r²SCAN+rVV10": -4.28, "PBEsol": -3.97, "LDA": -4.42, "RPBE": -3.48}, {"member": "ZrO₂", "note": "Its cell has 80 Å², with an electrode strained by up to 3%. The film is reconstructed at the face that the polarisation points towards, which can move a barrier by several tenths of an eV. It has doubts on the k-mesh.", "r²SCAN+rVV10": -4.24, "PBEsol": -3.95, "LDA": -4.38, "RPBE": -3.52}], "agreement": {"margin": 0.05, "all methods": {"on_each_member's_sign": {"agree": 3, "disagree": 0}, "on_each_pair's_order": {"agree": 0, "disagree": 0, "too_close_to_tell": 3}}, "PBEsol against r²SCAN+rVV10": {"on_each_member's_sign": {"agree": 3, "disagree": 0}, "on_each_pair's_order": {"agree": 2, "disagree": 0, "too_close_to_tell": 1}, "mean_difference": 0.31, "mean_absolute_difference_as_percent_of_the_mean_size": 7.2, "mean_absolute_difference_in_changes_between_members_as_percent_of_their_mean_size": 33.3}, "LDA against r²SCAN+rVV10": {"on_each_member's_sign": {"agree": 3, "disagree": 0}, "on_each_pair's_order": {"agree": 2, "disagree": 0, "too_close_to_tell": 1}, "mean_difference": -0.14, "mean_absolute_difference_as_percent_of_the_mean_size": 3.3, "mean_absolute_difference_in_changes_between_members_as_percent_of_their_mean_size": 0.0}, "RPBE against r²SCAN+rVV10": {"on_each_member's_sign": {"agree": 3, "disagree": 0}, "on_each_pair's_order": {"agree": 0, "disagree": 0, "too_close_to_tell": 3}, "mean_difference": 0.79, "mean_absolute_difference_as_percent_of_the_mean_size": 18.4, "mean_absolute_difference_in_changes_between_members_as_percent_of_their_mean_size": 108.3}}}]}